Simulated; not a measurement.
{"formula": "ZnFeAlO4", "space_group": "Imma", "property": "surface energy and band edges", "of": {"face": "(0 0 1)", "terminations": ["2 O, with 2 Fe at 0.17 Å beneath it as cut", "Zn, with Al2O4 at 1.03 Å beneath it as cut"]}, "method": {"name": "r²SCAN+U (U = 2.5 eV on Fe) on a slab", "program": "dft"}, "notes": ["The cut breaks 5.9 Al–O (1.91 Å), 5.9 Fe–O (2.03 Å) and 5.9 Zn–O (1.96 Å) bonds per nm², for the two new faces together.", "The slab's two sides differ, so its energy and stress are their means, and any pair of numbers is in the order of the terminations.", "With a U, the d or f electrons at a face may have several states, and no other was sought.", "The slab is bare and stoichiometric. A learned potential (PET-OMat) chose its cut.", "The remaining notes are on the crystal's structure and ground state.", "In our tests on oxides, the gap in r²SCAN with a U missed measured ones by 0.5 eV on average, and was about as often too wide as too narrow.", "r²SCAN+U can choose the wrong magnetic order, or give one to a crystal that really has none."], "caution": "Some of these results are doubtful; see the notes after them.", "values": {"mean_surface_energy_J_per_m2": null, "ionisation_energy_eV": null, "electron_affinity_eV": null}, "structure": {"cell": {"a": 5.88, "b": 5.791, "c": 8.305}, "sites": [["Zn", "4e", 0, 0.25, 0.6242], ["Fe", "4c", 0.25, 0.25, 0.25], ["Al", "4a", 0, 0, 0], ["O", "8h", 0, 0.0149, 0.2297], ["O", "8i", 0.2182, 0.25, 0.0064]], "relaxed_in": "r²SCAN+U (U = 2.5 eV on Fe)", "starting_structure": "a guess, made by putting other elements into another crystal's structure, and relaxing or resizing it with learned potentials", "slab": {"atoms": 84, "thickness_A": 24.9, "surface_cell": {"a": 5.79, "b": 5.88, "gamma": 90.0}}}, "ground_state": {"method": "r²SCAN+U", "program": "dft", "energy_above_hull_meV_per_atom": 13, "magnetic_order": "antiferromagnetic"}, "notes_on_the_results": {"notes": ["As cut, the slab has an electric field inside, from a polar cut or from charge that passes between its sides, and it wasn't relaxed. Another termination of this face needn't have one. Such a field tilts a slab's levels, and makes its energy depend on its thickness. So its figures are unreliable, and none is given as a value."], "on_the_method": {"known_error": "None applies, since it gives no value."}}, "run_times": {"this_property": ["The learned potential PET-OMat, first guess at the structure, which DFT may not use (28 atoms): 9 s on 4 vCPUs (Intel Xeon).", "The learned potential PET-OMat, screening and relaxations of candidate slabs, 4 runs: from 67 s (at most 96 atoms, 1 face) to 11 min (at most 200 atoms, 6 faces) on 16 vCPUs, summing to 17 min.", "r²SCAN+U relaxation in a fixed cell, 6 runs (spin-polarised, cell with vacuum): from 76 s (56 atoms, 9 k-points, 6 steps) to 15 min (140 atoms, 12 k-points, 11 steps) on 16 vCPUs, summing to 29 min.", "r²SCAN+U single point, 18 runs (spin-polarised): from 29 s (28 atoms, 120 k-points) to 12 min (84 atoms, 100 k-points, cell with vacuum) on 16 vCPUs, summing to 80 min.", "r²SCAN+U single point, 3 runs (28 atoms, spin-polarised): from 32 s (54 k-points) to 41 s (48 k-points) on 4 vCPUs (Intel Xeon), summing to 1.9 min.", "r²SCAN+U single point with band energies, 3 runs (spin-polarised, cell with vacuum): from 7.3 min (84 atoms, 16 k-points, bands at 38 k-points) to 15 min (140 atoms, 15 k-points, bands at 18 k-points) on 16 vCPUs (Intel Xeon), summing to 34 min.", "r²SCAN+U single point with band energies (28 atoms, 24 k-points, bands at 1 k-point, spin-polarised): 22 s on 4 vCPUs (Intel Xeon).", "HSE06 single point, 4 runs (spin-polarised): from 39 s (28 atoms, 24 k-points) to 12 min (84 atoms, 6 k-points, cell with vacuum) on 16 vCPUs, summing to 16 min.", "Together these used 47 vCPU-hours.", "These runs were for 6 cuts of its faces together."]}}